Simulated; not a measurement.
{"material": "amorphous Ge₁₃Se₅₂Te₃₅", "family": "infrared chalcogenide glasses", "design": {"base": "Se", "second": "Ge", "second_percent": 13, "third": "Te", "third_percent": 35, "fourth": null, "fourth_percent": 0}, "nominal_atomic_percent": {"Ge": 13.0, "Se": 52.0, "Te": 35.0}, "method": "One cell of this glass, which learned potentials quenched from the melt and DFT then relaxed. One cell's values scatter about the glass's. The melts were cooled under a load, which was chosen to bring six trial glasses near their measured densities. So fast a quench leaves more disorder than a real glass has, and the composition may really crystallise or unmix. VASP then calculated the cells in r²SCAN+rVV10 at one k-point, without spin. A cell counts as relaxed if no force is over 0.15 eV/Å. A learned potential proposes how the ions follow a strain or a field, and directions in which it slides are pinned. That can leave one cell's modulus a fifth too high. The moduli are Voigt's averages, an upper bound. Neighbours are counted within 0.4 Å of the sum of their covalent radii but not across four-membered rings, and their means are over the atoms. The mean bond length averages each kind of bond's median. The formation energy is from the elements' crystals and molecules, whose runs had their own cutoff and k-meshes, with no correction. The electrons' responses are plain r²SCAN's. The spectrum is of independent electrons on a finer mesh, with the empty bands raised by HSE06's shift. Tauc's line is fitted where α is 100,000 to 400,000 per cm. The index is at 1550 nm, from that spectrum alone. The index leaves out the defects' absorption, below the Tauc gap or under 0.25 eV in r²SCAN. A nearly gapless cell's index can be a fifth from the others'.", "check_against_measurements": {"summary": "Against measurements on chalcogenide films and glasses, this method's mean error, and its root-mean-square error in a change, were: density 3% low and 4% (32 cases, and 1 with no value); Young's modulus 14% low and 20% (32 cases); index 7% high and 11% (18 cases); dielectric constant κ 4% high and 24% (8 cases, and 2 with no value); Tauc gap 22% low and 29% (27 cases). Over amorphous materials of all sorts, they were 1% high and 2% for 50 bond lengths, and 1% high and 13% for 53 coordination numbers. Between like materials the Tauc gap did no better than predicting no change. There were too few cases to judge dielectric constant κ. No formation energy or thermal conductivity was compared.", "properties": {"density": {"bar": "met", "least_change_taken_as_resolved": "10%"}, "Young's modulus": {"bar": "missed, with an error in a change of 20%, against a bar of 13% and 44% for predicting no change", "least_change_taken_as_resolved": "22%"}, "refractive index": {"bar": "missed, with an error in a change of 11%, against a bar of 3.5% and 22% for predicting no change", "least_change_taken_as_resolved": "13%"}, "mean bond length": {"bar": "missed, with an error in a change of 2.7% among films, against a bar of 2% and 22% for predicting no change", "least_change_taken_as_resolved": "4%"}, "mean coordination number": {"bar": "missed, with an error in a change of 13% (15% among films), against a bar of 10% and 69% for predicting no change", "least_change_taken_as_resolved": "17%"}}, "failed": {"Tauc gap, between like materials": "an error in a change of 29%, against a bar of 9% and 24% for predicting no change"}}, "atoms_in_the_cell": {"Ge": 13, "Se": 52, "Te": 35}, "density_g_per_cm3": 4.742, "youngs_modulus_gpa": 12.565, "mean_coordination": 2.32, "mean_bond_length_angstrom": 2.506, "formation_energy_ev_per_atom": -0.014, "bulk_modulus_gpa": 11.786, "shear_modulus_gpa": 4.751, "failures": [], "structure_from_the_learned_potential": {"cubic_cell_side_angstrom": 14.761, "positions_angstrom": {"Ge": [[7.02, 3.38, 14.737], [12.615, 10.326, 8.592], [0.987, 12.385, 8.319], [7.533, 10.506, 9.385], [6.557, 9.764, 5.91], [1.956, 6.008, 1.059], [4.556, 12.045, 7.987], [0.628, 6.659, 4.297], [14.524, 4.169, 9.346], [8.13, 10.854, 3.143], [1.074, 3.176, 3.313], [7.168, 3.66, 7.06], [13.395, 6.926, 7.353]], "Se": [[7.995, 9.01, 7.637], [13.206, 9.852, 10.862], [7.677, 1.479, 7.891], [11.666, 11.114, 4.766], [7.221, 11.89, 5.071], [11.513, 12.746, 13.804], [10.644, 2.541, 10.598], [0.695, 7.402, 8.431], [1.938, 3.617, 1.099], [1.776, 3.405, 8.386], [9.934, 14.223, 5.754], [13.198, 4.512, 7.406], [14.342, 13.585, 9.774], [6.017, 4.374, 1.826], [13.479, 2.972, 3.673], [1.827, 4.722, 4.942], [4.727, 13.509, 0.238], [0.82, 10.139, 4.064], [12.955, 3.305, 14.521], [4.168, 1.823, 2.682], [13.198, 7.261, 5.034], [6.637, 9.379, 2.019], [10.624, 14.078, 2.116], [13.31, 1.179, 0.783], [1.964, 6.223, 13.432], [4.814, 3.789, 6.781], [8.413, 5.051, 13.697], [9.483, 10.495, 14.604], [3.736, 6.943, 2.315], [1.627, 13.557, 6.36], [8.175, 1.5, 0.766], [2.066, 1.057, 3.674], [13.642, 2.518, 10.793], [11.553, 8.198, 8.13], [2.076, 14.387, 12.619], [8.117, 3.838, 4.886], [5.7, 0.321, 3.54], [3.124, 0.46, 14.55], [2.852, 11.637, 9.627], [14.688, 6.68, 2.036], [2.119, 8.321, 5.048], [4.345, 10.047, 6.727], [4.078, 9.475, 14.337], [13.43, 0.625, 6.93], [14.433, 10.783, 7.125], [5.464, 2.708, 13.033], [10.919, 11.963, 8.547], [14.751, 6.303, 10.41], [6.678, 8.026, 4.383], [5.74, 9.934, 10.825], [6.718, 12.654, 8.771], [7.793, 5.423, 8.48]], "Te": [[9.582, 13.747, 12.426], [4.599, 6.329, 7.08], [5.412, 6.511, 0.475], [9.711, 1.611, 13.347], [12.667, 7.017, 14.033], [2.927, 3.088, 10.636], [9.176, 6.395, 1.001], [3.377, 0.372, 10.546], [8.254, 1.771, 10.474], [4.012, 14.281, 6.79], [8.553, 12.741, 1.363], [13.357, 11.74, 2.794], [10.067, 9.317, 4.016], [0.18, 3.247, 12.923], [6.548, 3.949, 11.049], [3.83, 6.647, 9.708], [9.815, 10.714, 10.618], [13.539, 0.531, 4.414], [4.489, 12.884, 2.646], [10.886, 1.118, 7.381], [2.486, 10.192, 1.943], [9.558, 0.987, 3.687], [10.326, 5.17, 5.186], [10.827, 4.68, 2.287], [8.973, 8.477, 12.764], [0.911, 11.989, 0.546], [13.52, 14.321, 13.539], [6.86, 10.546, 14.284], [14.686, 11.815, 11.611], [2.436, 8.65, 12.651], [12.266, 9.57, 1.28], [14.353, 9.53, 14.199], [6.116, 7.432, 11.091], [11.187, 7.081, 11.762], [10.288, 4.857, 8.183]]}}, "structure_relaxed_by_dft": {"cubic_cell_side_angstrom": 14.937, "positions_angstrom": {"Ge": [[7.082, 3.321, 0.183], [12.855, 10.186, 8.72], [1.046, 12.393, 8.273], [7.566, 10.703, 9.439], [6.7, 10.054, 5.935], [2.159, 6.081, 1.121], [4.595, 12.253, 7.957], [0.693, 6.649, 4.346], [14.597, 4.091, 9.401], [8.396, 11.141, 3.261], [1.366, 3.249, 3.249], [7.117, 3.948, 7.399], [13.548, 6.872, 7.432]], "Se": [[7.948, 9.134, 7.737], [13.329, 9.913, 11.038], [7.63, 1.739, 8.084], [11.712, 11.062, 4.951], [7.493, 12.184, 5.201], [11.666, 13.065, 14.15], [10.495, 2.473, 10.918], [0.581, 7.362, 8.668], [2.361, 3.712, 1.122], [1.702, 3.507, 8.375], [10.121, 14.392, 6.55], [13.264, 4.479, 7.451], [14.51, 13.593, 9.707], [6.271, 4.469, 2.058], [13.928, 3.171, 3.45], [2.012, 4.778, 4.979], [4.847, 0.015, 14.424], [0.742, 10.006, 3.753], [13.09, 3.307, 14.621], [4.482, 1.4, 2.892], [13.443, 7.27, 5.106], [6.733, 9.863, 2.109], [10.769, 14.469, 2.864], [13.729, 1.213, 0.626], [2.113, 6.309, 13.683], [4.785, 4.107, 7.023], [8.498, 4.954, 13.919], [9.632, 10.267, 14.485], [3.919, 7.163, 2.327], [1.717, 13.388, 6.211], [8.041, 1.325, 0.895], [2.187, 1.069, 3.712], [13.785, 2.404, 10.849], [11.698, 8.099, 8.269], [1.79, 14.655, 12.322], [7.9, 4.335, 5.204], [5.321, 14.256, 3.259], [2.597, 0.625, 14.352], [2.924, 11.742, 9.609], [0.044, 6.611, 2.06], [2.08, 8.484, 4.987], [4.439, 10.32, 6.596], [4.262, 9.642, 14.372], [13.916, 0.599, 6.78], [14.665, 10.672, 7.228], [5.365, 3.074, 13.439], [11.113, 11.83, 8.555], [14.808, 6.163, 10.598], [6.786, 8.341, 4.353], [5.954, 10.202, 11.118], [6.75, 12.844, 8.778], [7.917, 5.57, 8.921]], "Te": [[9.753, 13.931, 12.695], [4.63, 6.656, 7.144], [5.736, 6.573, 0.652], [9.586, 1.628, 13.559], [12.434, 6.756, 14.346], [3.033, 3.23, 10.515], [9.865, 6.042, 0.989], [3.39, 0.531, 10.519], [8.093, 1.811, 10.698], [3.944, 14.473, 6.785], [9.051, 12.981, 1.529], [13.044, 11.861, 2.887], [10.021, 9.313, 4.216], [14.936, 3.512, 12.898], [6.61, 4.136, 11.439], [3.773, 7.065, 9.727], [9.869, 10.984, 10.621], [13.707, 0.761, 4.238], [4.818, 12.907, 0.985], [11.592, 1.159, 7.688], [2.612, 10.32, 1.918], [9.345, 0.81, 4.497], [10.335, 5.125, 5.504], [10.66, 4.031, 2.502], [8.932, 8.163, 13.151], [1.028, 12.021, 0.432], [13.712, 14.473, 13.618], [7.155, 11.268, 14.704], [14.878, 11.916, 11.593], [2.388, 8.79, 12.998], [12.412, 9.624, 1.379], [14.585, 9.769, 14.512], [6.032, 7.663, 11.195], [11.219, 7.152, 11.938], [10.37, 4.889, 8.387]]}}, "run_times": ["melt and quench on a learned NEP in LAMMPS, and an anneal on PET-MAD-S 1.6, 6 runs (100 atoms): 629 to 913 s each on 4 vCPUs (AMD EPYC, Intel Xeon).", "r²SCAN+rVV10 relaxation in VASP, 6 runs (100 atoms): 681 to 3,187 s each on 16 vCPUs (AMD EPYC, Intel Xeon).", "r²SCAN response to a field in VASP, with no result, 2 runs: 131 to 3,984 s each on 16 vCPUs (AMD EPYC, Intel Xeon).", "r²SCAN+rVV10 elastic constants in VASP, 6 runs (100 atoms): 901 to 1,579 s each on 16 vCPUs (AMD EPYC, Intel Xeon).", "HSE06 levels in VASP, 4 runs (100 atoms): 192 to 263 s each on 16 vCPUs (AMD EPYC, Intel Xeon).", "r²SCAN optical spectrum in VASP, 4 runs (100 atoms): 453 to 803 s each on 16 vCPUs (AMD EPYC, Intel Xeon).", "r²SCAN response to a field in VASP, 2 runs (100 atoms): 2,876 to 6,199 s each on 16 vCPUs (AMD EPYC).", "r²SCAN+rVV10 force constants in VASP, 2 runs (100 atoms): 690 to 1,018 s each on 16 vCPUs (AMD EPYC, Intel Xeon)."]}